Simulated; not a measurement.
{"formula": "Cu3Ag", "space_group": "C2/m", "property": "plasma frequency and Fermi velocity", "method": {"name": "r²SCAN", "program": "The DFT code and BoltzTraP2 26.3.1", "known_error": "In our tests on 28 metals, its plasma frequencies missed the measured ones by 13% in the median and were mostly too high, most of all in the magnets Fe and FeSn, at 1.7 and 2.6 times the measured."}, "notes": ["BoltzTraP2 interpolated the bands from 11111 irreducible k-points. The sums over the Fermi surface are at 300 K, without spin–orbit coupling. The plasma frequency is Drude's, unscreened. All electrons are taken to have one mean free path λ, which isn't calculated. Correlations that make electrons heavier are left out."], "caution": "The crystal's structure or ground state is in some doubt; see the notes after the results.", "structure": {"cell": {"a": 10.681, "b": 2.698, "c": 8.843, "beta": 125.48}, "sites": [["Cu", "4i", 0.1117, 0, 0.1713], ["Cu", "4i", 0.1553, 0, 0.7248], ["Cu", "4i", 0.3729, 0, 0.0591], ["Ag", "4i", 0.3908, 0, 0.5642]], "relaxed_in": "r²SCAN", "starting_structure": "a calculated one from the Open Quantum Materials Database"}, "values": {"plasma_frequency_eV": 8.13, "rms_fermi_velocity_1e5_m_per_s": 10.8, "resistivity_times_mean_free_path_1e-16_ohm_m2": 8.27, "lowest_plasma_frequency_eV": 7.85, "highest_plasma_frequency_eV": 8.4, "resistivity_times_mean_free_path_along_best_axis_1e-16_ohm_m2": 7.5, "resistivity_times_mean_free_path_along_worst_axis_1e-16_ohm_m2": 9.03}, "ground_state": {"method": "r²SCAN", "program": "dft", "energy_above_hull_meV_per_atom": 77, "magnetic_order": "none"}, "notes_on_the_results": {"notes": ["The plasma frequency is 8.40 eV along b, 8.12 at 3° from a and 7.85 at 3° from the normal to the ab plane, with a root mean square of 8.13. On their own k-mesh, these sums have 0.28 states per eV and atom at the Fermi level.", "The resistivity times λ is 7.50 × 10⁻¹⁶ Ω m² along b, 8.42 at 5° from a and 9.03 at 5° from the normal to the ab plane, with a harmonic mean of 8.27.", "The remaining notes are on the crystal's structure and ground state.", "Another structure of this formula, one from OQMD in space group P4/nmm, lies 19 meV per atom below the crystal."]}, "run_times": {"this_property": ["r²SCAN single point with band energies, 25 runs (8 atoms, 450 k-points): from 8 s (bands at 198 k-points) to 28 s (bands at 926 k-points) on 16 vCPUs (AMD EPYC), summing to 7.7 min.", "BoltzTraP2, band interpolation and Boltzmann transport, 3 runs (8 atoms): from 11 s (6 bands, 198 irreducible k-points) to 19 s (7 bands, 1,513 irreducible k-points) on 4 vCPUs (Intel Xeon), summing to 45 s.", "BoltzTraP2, band interpolation and Boltzmann transport, 2 runs (8 atoms, 7 bands): 62 s (3,886 irreducible k-points) and 6.1 min (11,111 irreducible k-points) on 32 vCPUs (AMD EPYC).", "Together these used 5.9 vCPU-hours."]}}